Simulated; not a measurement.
{"formula": "Sr2Ni3GaGe4", "space_group": "P-4m2", "property": "electric field gradients and quadrupole couplings", "method": {"name": "r²SCAN", "program": "our DFT code", "known_error": "In our tests on 74 crystals, 83 quadrupole couplings of various elements lay typically 10% from the measured ones, and within 25% four times in five, though small ones can be far off."}, "notes": ["The gradients are for atoms at rest. Vzz is the tensor's principal value of largest size. A coupling is the size of eQVzz/h, for the isotope's tabulated quadrupole moment Q (Stone, IAEA, INDC(NDS)-0833, 2021). A site's number counts its element's sites in the structure's order."], "caution": "Some of these results are doubtful; see the notes after them.", "values": {"sites": {"Sr": {"Vzz_1e21_V_per_m2": 2.56, "asymmetry": 0.83, "isotope": "87Sr", "quadrupole_coupling_size_MHz": 18.9, "highest_NQR_line_MHz": 2.96}, "Ni1": {"Vzz_1e21_V_per_m2": -0.08, "asymmetry": 0.0, "isotope": "61Ni", "quadrupole_coupling_size_MHz": 0.297, "highest_NQR_line_MHz": 0.148}, "Ni2": {"Vzz_1e21_V_per_m2": -2.51, "asymmetry": 0.02, "isotope": "61Ni", "quadrupole_coupling_size_MHz": 9.83, "highest_NQR_line_MHz": 4.91}, "Ga": {"Vzz_1e21_V_per_m2": -3.28, "asymmetry": 0.0, "Vzz_axis": "along c", "isotope": "69Ga", "quadrupole_coupling_size_MHz": 13.6, "highest_NQR_line_MHz": 6.78}, "Ge1": {"Vzz_1e21_V_per_m2": -9.41, "asymmetry": 0.0, "isotope": "73Ge", "quadrupole_coupling_size_MHz": 44.6, "highest_NQR_line_MHz": 7.43}, "Ge2": {"Vzz_1e21_V_per_m2": -8.32, "asymmetry": 0.0, "isotope": "73Ge", "quadrupole_coupling_size_MHz": 39.5, "highest_NQR_line_MHz": 6.58}, "Ge3": {"Vzz_1e21_V_per_m2": 3.67, "asymmetry": 0.79, "isotope": "73Ge", "quadrupole_coupling_size_MHz": 17.4, "highest_NQR_line_MHz": 2.74}}}, "structure": {"cell": {"a": 4.192, "c": 10.161}, "sites": [["Sr", "2g", 0, 0.5, 0.2557], ["Ni", "1a", 0, 0, 0], ["Ni", "2g", 0, 0.5, 0.6168], ["Ga", "1b", 0.5, 0.5, 0], ["Ge", "1c", 0.5, 0.5, 0.5], ["Ge", "1d", 0, 0, 0.5], ["Ge", "2g", 0, 0.5, 0.8574]], "relaxed_in": "r²SCAN", "starting_structure": "a calculated one from the Alexandria database"}, "ground_state": {"method": "r²SCAN", "program": "our DFT code", "energy_above_hull_meV_per_atom": 47, "magnetic_order": "none"}, "notes_on_the_results": {"notes": ["By Löwdin's projections, Ga's p orbital along the axis of Vzz holds 0.75 electrons, and the two across it 0.72 each on average. These counts move charge from anions to cations, so they compare only between sites with like neighbours, and to about 0.03 electron. In our tests an imbalance of under 0.2 electron followed the gradient poorly.", "The gradient at Ni1 and Ni2 is less sure than the known error says. In our repeats of gradients over 0.3 × 10²¹ V/m² that passed our other checks, our DFT code's and VASP's sizes differed by over a quarter at 17 of 48 sites of Ni and 12 of 44 of Ir, against 4% of all others.", "At Sr, Ni1, Ni2, Ge1, Ge2 and Ge3, a coarser mesh of k-points may change the gradient by up to a quarter, or by 0.04 × 10²¹ V/m² where it is small.", "Where the asymmetry is near 1, Vzz's sign and axis say little."]}, "run_times": {"this_property": ["Our DFT code, r²SCAN single point with electric field gradients (10 atoms, 2,250 k-points): 35 s on 16 vCPUs (AMD EPYC).", "Our DFT code, r²SCAN single point with electric field gradients (10 atoms, 1,024 k-points): 70 s on 4 vCPUs (AMD EPYC).", "Our DFT code, r²SCAN single point (10 atoms, 486 k-points): 57 s on 4 vCPUs (AMD EPYC).", "Together these used 18 vCPU-minutes."]}}